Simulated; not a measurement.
{"what": "One F atom of 25 eV hits Si₀.₅Ge₀.₅(100)-(2×1), with one Cl on each dimer atom, along the normal, as an ion from a plasma would", "aimed_at": "point 1 of an evenly scattered sequence", "series": "Other records change one of the energy, the projectile, the angle, the aim and the surface.", "method": "Born–Oppenheimer dynamics on r²SCAN forces from plane-wave PAW DFT in VASP, at a cutoff of 400 eV, with the PAW files Si_GW, Ge_d, H_GW, Cl_h and F_GW_new, the Γ point, Gaussian smearing of 0.08 eV and no dipole correction. Our script moved the atoms by velocity Verlet, with a varying time step. The slab was relaxed in r²SCAN, to forces of 0.04 eV/Å, and starts at rest, with no thermal or zero-point motion. The F arrives as a neutral atom with 25 eV far from the surface, and stands for an ion that has been neutralised on its way in. It starts spin-polarised, and the total spin is free to change. The atoms at the slab's back are on weak springs, with friction and a mass of at least 16 daltons, so that they take up the shock as a deep solid would. Atoms over 6.3 Å to the side of the first contact have a weaker friction, which takes up what would have spread sideways, unless the projectile has touched them or they're off their sites. Spin-polarised states are tried as atoms come loose. They're also tried every 70 steps while a bond is broken. From 4 fs on, up to 32 more trials come every four steps while a recoil of B, C, N, O, S, Se, Mo or W that has been torn from its bonds has no moment, or has come back with a high spin (when a lower one is tried), and up to 20 of them every ten steps while a bond is broken and there's no spin. A torn recoil counts as loose. If a trial's state is lower, and the atom or group that gains the moment is loose, that gets the difference back as motion, having been pulled back by too high a state. Otherwise the difference is lost. Whatever comes clear of the slab is taken out of the cell, and its energy is corrected for the rest of its way by calculating it and the slab apart. The run ends 60 fs after the last atom had 1 eV or was on its way out, or at a limit of time or steps. It goes on for up to 510 fs after the hardest collision while a halogen, or a projectile heavier than He, is driven in and most of the energy is potential, since it may then rebound. If a bond has changed, an atom other than H is over 2 Å from its place, or the slab has gained or lost an atom, it's then relaxed with its back held, which is a sudden quench. But this flight was stopped early, at 128 fs, and wasn't relaxed, so its greatest and closest values are those up to then.", "surface": "The slab was cut from the bulk crystal, with 7 atomic layers and an H-capped back. The lowest 2 layers and their H are held. The alloy is one random arrangement, with each layer half Ge and every dimer Si–Ge, whereas Ge gathers at a real face. For this impact it was repeated sideways, to 2 times the area. The cell is Ge₅₆Si₅₆Cl₁₆H₃₂, over 245 Å², and 11.2 Å thick. Here only 64 atoms count as its back, and the rest are free.", "known_errors": "This is one trajectory, and no yield or mean. The first collision changes smoothly with the aim and the energy, but what leaves and what damage stays can change wholly with a shift of a few tenths of an Å, as a real surface's vibrations would bring. The surface is undamaged, where one under a plasma is soon disordered. The electrons stay in their ground state, so an ion's neutralisation energy and any heating of the electrons are left out. Along the part of its path that lies no more than 1 Å outside the slab, Lindhard and Scharff's formula puts the projectile's loss to them at 1.1 eV (4% of its energy), which is only a rough guide for so slow an atom. The usual cells' sizes and frictions were tested with the learned potential NEP89 and a ZBL repulsion, on 780 impacts of Ar at 25 to 75 eV on 13 surfaces, against cells of about 800 to 1,500 atoms, which for the amorphous ones were wider but no deeper. The projectile's fate was the same in 97%, and the energy that it kept differed by a mean 0.4% of the impact's. Where either cell lost an atom off its top, both lost as many in about 70%. The counts of broken bonds differed by 28% of their mean. This sort of impact hasn't been checked against measurements.", "doubts": ["Some of these results are doubtful; see the notes after them."], "depths": "Depths count down from the host's top, which is the highest atom of its own elements in the slab at rest, outside any loose molecule, and are negative above that. Bonds are judged by distance.", "first_atoms_near_the_line_of_flight_in_r²SCAN": [{"atom": "Cl", "depth_Å": -2.04, "off_the_line_by_Å": 0.53, "bonded_to": "1 Ge", "its_shortest_bond_Å": 2.17, "Bader_charge_e": -0.52}, {"atom": "Ge", "depth_Å": 0.01, "off_the_line_by_Å": 1.22, "bonded_to": "2 Ge, 1 Si and 1 Cl", "its_shortest_bond_Å": 2.17, "Bader_charge_e": 0.43}, {"atom": "Ge", "depth_Å": 1.21, "off_the_line_by_Å": 1.98, "bonded_to": "3 Ge and 1 Si", "its_shortest_bond_Å": 2.38, "Bader_charge_e": -0.12}, {"atom": "Si", "depth_Å": 3.93, "off_the_line_by_Å": 1.53, "bonded_to": "3 Ge and 1 Si", "its_shortest_bond_Å": 2.37, "Bader_charge_e": 0.27}], "outcome_in_r²SCAN": "The F hasn't left by the end, when it's 4.8 Å above the host's top, with 8.3 eV of kinetic energy. It's going up, with 0.9 eV along the normal. Nothing leaves within 128 fs. Loose when it was stopped, with its fate open: Cl (3.8 Å above the host's top, going up with 1.0 eV along the normal). The computing time ran out before the impact was over, so the slab wasn't relaxed.", "the_trajectory_in_r²SCAN": {"fs": 128, "steps": 143, "the_projectile's_greatest_depth_Å": -2.53, "its_closest_approaches_Å": {"Cl": 1.11, "Ge": 3.14, "Si": 3.15}, "greatest_kinetic_energy_of_one_of_the_slab's_atoms_eV": {"Si": {"in_the_trajectory": 0.81, "from_a_head-on_collision_of_two_free_atoms": 24.07}, "Ge": {"in_the_trajectory": 8.73, "from_a_head-on_collision_of_two_free_atoms": 16.44}, "Cl": {"in_the_trajectory": 12.11, "from_a_head-on_collision_of_two_free_atoms": 22.72}}, "where_the_energy_is_at_the_end_eV": {"the_motion_of_all_that_left": 0.0, "the_motion_of_all_that_stayed": 13.8, "potential_energy": 11.24, "taken_up_by_friction": 0.11, "lost_by_the_total's_error": -0.15}, "some_steps": {"columns": ["fs", "the projectile's depth, Å", "its kinetic energy, eV", "its nearest atom, Å", "the slab's kinetic energy, eV", "the potential energy, eV"], "rows": [[0.6, -5.2, 25.36, "Cl 3.20", 0.0, -0.36], [4.5, -4.57, 25.4, "Cl 2.59", 0.0, -0.4], [8.4, -3.94, 25.24, "Cl 1.97", 0.0, -0.23], [12.4, -3.31, 22.07, "Cl 1.39", 0.04, 2.86], [15.9, -2.89, 7.97, "Cl 1.11", 3.72, 13.46], [18.8, -2.76, 8.37, "Cl 1.34", 11.58, 4.89], [25.1, -2.68, 10.59, "Cl 2.25", 7.88, 6.52], [31.2, -2.61, 10.46, "Cl 2.14", 11.37, 3.15], [58.5, -2.82, 8.26, "Cl 2.33", 11.93, 4.85], [79.2, -3.34, 8.21, "Cl 2.09", 8.24, 8.62], [99.8, -3.95, 8.27, "Cl 2.51", 6.31, 10.51], [127.3, -4.81, 8.27, "Cl 3.29", 5.54, 11.23]]}}, "the_hardest_collision": {"about": "The step with the greatest force on the projectile, before anything had left. Its potential energy counts from the slab at rest and the projectile far away, and is a single point in each method on r²SCAN's structures. ", "fs": 15.9, "depth_Å": -2.89, "nearest_atom": "Cl", "distance_Å": 1.11, "r²SCAN_force_eV_per_Å": 71.2, "the_projectile's_kinetic_energy_eV": 7.97, "potential_energy_eV": {"r²SCAN": 13.46, "r²SCAN+rVV10": 13.39, "PBEsol": 12.74, "RPBE": 13.85}, "the_methods'_spread": "1.11 eV, which is 4% of the impact's energy"}, "starting_structure": {"about": "36 atoms at and beneath the first contact, relaxed in r²SCAN. All places are in Cartesian Å, with x and y from the aim, and z from the host's top. The line of flight crosses x = y = 0 at z = 4.03.", "cell": [[11.067, 11.067, 0.0], [-11.067, 11.067, 0.0], [0.0, 0.0, 25.2]], "r²SCAN_gap_on_these_k-points_eV": 1.31, "atoms": ["Cl -0.28 0.45 2.04", "Cl 5.23 0.29 2.00", "Cl -5.83 0.29 2.00", "Cl -0.29 -5.15 1.97", "Cl 2.46 3.15 1.93", "Cl -3.05 -2.46 1.90", "Cl -3.00 3.23 1.90", "Cl 2.50 -2.33 1.85", "Si 2.00 3.64 0.00", "Ge -0.79 0.93 -0.01", "Si -2.51 2.70 -0.02", "Si -3.53 -1.95 -0.02", "Ge -5.28 -0.21 -0.04", "Ge 5.79 -0.21 -0.04", "Ge 0.26 5.39 -0.06", "Ge 0.26 -5.68 -0.06", "Si 2.99 -2.85 -0.07", "Ge -1.72 -0.98 -1.21", "Ge -4.33 1.70 -1.21", "Ge 3.81 4.57 -1.22", "Si 1.22 -3.83 -1.25", "Ge 1.10 1.83 -1.28", "Si -1.58 4.45 -1.30", "Si -4.45 -3.69 -1.30", "Si 3.95 -1.10 -1.32", "Ge -0.21 -2.40 -2.53", "Si 2.55 0.37 -2.58", "Si -0.27 3.15 -2.77", "Ge -3.01 0.38 -2.78", "Si 1.16 -0.99 -3.93", "Ge -1.65 -3.79 -3.99", "Si 3.88 1.73 -4.02", "Si -1.61 1.77 -4.08", "Ge 1.11 4.50 -4.16", "Ge -4.44 -1.01 -4.16", "Ge -0.22 0.35 -5.36"]}, "notes_on_the_results": {"doubts": ["The run reached its limit of computing time at 128 fs, while an atom was still fast or loose or might rebound, so more might yet have happened."]}, "run_times": ["r²SCAN relaxation in VASP (160 atoms): 1,441 s on 32 vCPUs (AMD EPYC).", "single points of a free atom or molecule in VASP, in several spin states (r²SCAN) (1 atoms): 80 s on 16 vCPUs (AMD EPYC).", "a leg of a r²SCAN trajectory in VASP, 13 runs (161 atoms): 7,346 to 25,252 s each on 32 vCPUs (AMD EPYC, Intel Xeon).", "single points in VASP (r²SCAN, r²SCAN+rVV10, PBEsol, RPBE), 2 runs (160 to 161 atoms): 435 to 3,332 s each on 32 vCPUs (AMD EPYC).", "single points of a free atom or molecule in VASP, in several spin states (r²SCAN, r²SCAN+rVV10, PBEsol, RPBE) (1 atoms): 267 s on 16 vCPUs (AMD EPYC).", "r²SCAN single point in VASP, with Bader's charges by critic2 (160 atoms): 455 s on 32 vCPUs (AMD EPYC)."]}